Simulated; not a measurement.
{"formula": "C3H3LiMnO6", "space_group": "P2_13", "property": "electronic permittivity and Born charges", "method": {"name": "HSE06 perturbation theory, with the ions held, on the structure from r²SCAN+U+rVV10 (U = 1.7 eV on Mn), in its magnetic order and averaged over that order's domains", "program": "dft", "known_error": "In our tests of HSE06 on 15 magnetic insulators, beside four in which it gave no value or didn't finish, the electronic permittivity was typically 6% from the measured one, and no crystal's mean error was much over 10%, except in two compounds of Eu, whose values were 20 and 51% too high, but no tested crystal was molecular or hydrogen-bonded."}, "notes": ["The indices and the reflectance, at normal incidence, hold well below the gap and above the vibrations, and the polarisability is by Clausius and Mossotti's relation.", "Tensors have x along a and y in the plane of a and b, and a Born tensor is that of the atom at its site's listed position, with a row for each direction of the field. An element's sites are numbered in the structure's order.", "The structure's stability wasn't tested in HSE06.", "The remaining notes are on the crystal's structure and ground state.", "In our tests on oxides of divalent Mn or Ni, the gap in r²SCAN with a U was mostly too narrow, by up to 1.8 eV.", "r²SCAN+U+rVV10 can choose the wrong magnetic order, or give one to a crystal that really has none."], "caution": "The crystal's structure or ground state is in some doubt; see the notes after the results.", "values": {"electronic_permittivity": 2.28, "refractive_index": 1.51, "principal_refractive_indices": [1.51, 1.51, 1.51], "birefringence": 0.0, "reflectance_below_the_gap": 0.041, "electronic_polarisability_Å3_per_formula_unit": 11.6, "electronic_permittivity_tensor": [[2.28, 0, 0], [0, 2.28, 0], [0, 0, 2.28]], "born_charges_e": [{"site": "Li", "mean": 1.22, "tensor": [[1.22, 0.04, -0.07], [-0.07, 1.22, 0.04], [0.04, -0.07, 1.22]]}, {"site": "Mn", "mean": 2.43, "tensor": [[2.43, 0.15, -0.17], [-0.17, 2.43, 0.15], [0.15, -0.17, 2.43]]}, {"site": "H", "mean": -0.04, "tensor": [[-0.28, 0.09, 0], [0.09, 0.09, 0.01], [0.03, 0.02, 0.06]]}, {"site": "C", "mean": 1.6, "tensor": [[0.75, -0.96, 0.1], [-1.04, 2.77, 0.44], [0.26, -0.03, 1.28]]}, {"site": "O1", "mean": -1.37, "tensor": [[-0.78, 0.54, 0.22], [0.44, -2.27, -0.76], [0, -0.08, -1.07]]}, {"site": "O2", "mean": -1.4, "tensor": [[-0.97, -0.56, -0.36], [-0.78, -1.99, -0.61], [-0.26, -0.19, -1.25]]}]}, "structure": {"cell": {"a": 8.658}, "sites": [["Li", "4a", 0.0814, 0.0814, 0.0814], ["Mn", "4a", 0.6125, 0.6125, 0.6125], ["H", "12b", 0.0288, 0.4526, 0.7621], ["C", "12b", 0.0165, 0.2386, 0.4047], ["O", "12b", 0.0512, 0.1223, 0.3258], ["O", "12b", 0.0513, 0.8565, 0.1453]], "relaxed_in": "r²SCAN+U+rVV10 (U = 1.7 eV on Mn)", "starting_structure": "a calculated one from the Materials Cloud three-dimensional crystals database, as copied in the data set Massive Atomic Diversity"}, "ground_state": {"method": "r²SCAN+U+rVV10", "program": "dft", "energy_above_hull_meV_per_atom": 141, "magnetic_order": "antiferromagnetic", "kind_of_order_is_decided_in_this_method": false}, "notes_on_the_results": {"notes": ["The remaining notes are on the crystal's structure and ground state.", "The magnetic order is undecided, since the lowest states are too close to rank with confidence.", "The gap depends on the order: in r²SCAN+U+rVV10 and on the same k-points, another state, with a net moment of 5.0 μB per formula unit, has a gap that is 0.09 eV narrower."]}, "run_times": {"this_property": ["HSE06 single point (56 atoms, 4 k-points, spin-polarised): 42 s on 16 vCPUs (Intel Xeon).", "HSE06 DFPT permittivity and Born charges with their ground state (56 atoms, 4 k-points, further k-points of its own for the field's response, spin-polarised): 10 min on 32 vCPUs (Intel Xeon).", "Together these used 5.6 vCPU-hours."]}}